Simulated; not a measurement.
{"formula": "Sc4GeCSb", "space_group": "Cmcm", "property": "electric field gradients and quadrupole couplings", "method": {"name": "r²SCAN", "program": "dft", "known_error": "In our tests on 74 crystals, 83 quadrupole couplings of various elements lay typically 10% from the measured ones, and within 25% four times in five, though small ones can be far off."}, "notes": ["The gradients are for atoms at rest. Vzz is the tensor's principal value of largest size. A coupling is the size of eQVzz/h, for the isotope's tabulated quadrupole moment Q (Stone, IAEA, INDC(NDS)-0833, 2021). A site's number counts its element's sites in the structure's order.", "Spin–orbit coupling is left out, which can move the gradients at and beside Sb. In our tests it moved some heavy elements' by next to nothing, and Bi's in Bi₂Se₃ by over half."], "caution": "Some of these results are doubtful; see the notes after them.", "structure": {"cell": {"a": 6.213, "b": 14.466, "c": 6.222}, "sites": [["Sc", "4c", 0, 0.0873, 0.25], ["Sc", "4c", 0, 0.4038, 0.25], ["Sc", "8d", 0.25, 0.25, 0], ["Ge", "4c", 0, 0.8886, 0.25], ["C", "4c", 0, 0.2468, 0.25], ["Sb", "4c", 0, 0.604, 0.25]], "relaxed_in": "r²SCAN", "starting_structure": "a calculated one from the Alexandria database"}, "values": {"sites": {"Sc1": {"Vzz_1e21_V_per_m2": -6.33, "asymmetry": 0.1, "isotope": "45Sc", "quadrupole_coupling_size_MHz": 33.7, "highest_NQR_line_MHz": 7.21}, "Sc2": {"Vzz_1e21_V_per_m2": -6.33, "asymmetry": 0.12, "isotope": "45Sc", "quadrupole_coupling_size_MHz": 33.7, "highest_NQR_line_MHz": 7.2}, "Sc3": {"Vzz_1e21_V_per_m2": -11.9, "asymmetry": 0.18, "isotope": "45Sc", "quadrupole_coupling_size_MHz": 63.0, "highest_NQR_line_MHz": 13.5}, "Ge": {"Vzz_1e21_V_per_m2": -4.27, "asymmetry": 0.03, "isotope": "73Ge", "quadrupole_coupling_size_MHz": 20.2, "highest_NQR_line_MHz": 3.37}, "C": {"Vzz_1e21_V_per_m2": 0.69, "asymmetry": 0.0}, "Sb": {"Vzz_1e21_V_per_m2": -7.36, "asymmetry": 0.16, "Vzz_axis": "along b (towards a neighbouring Sc)", "isotope": "121Sb", "quadrupole_coupling_size_MHz": 96.7, "highest_NQR_line_MHz": 28.9}}}, "ground_state": {"method": "r²SCAN", "program": "dft", "energy_above_hull_meV_per_atom": 9, "magnetic_order": "none"}, "notes_on_the_results": {"notes": ["By Löwdin's projections, Sb's p orbital along the axis of Vzz holds 1.39 electrons, and the two across it 1.35 each on average. These counts move charge from anions to cations, so they compare only between sites with like neighbours, and to about 0.03 electron. In our tests an imbalance of under 0.2 electron followed the gradient poorly.", "At Sc1, Sc2, Sc3, Ge and C, a coarser mesh of k-points may change the gradient by up to a quarter, or by 0.04 × 10²¹ V/m² where it is small."]}, "run_times": {"this_property": ["r²SCAN single point with electric field gradients, 2 runs (14 atoms): 15 s (320 k-points) and 21 s (720 k-points) on 16 vCPUs (AMD EPYC).", "r²SCAN single point (14 atoms, 320 k-points): 17 s on 16 vCPUs (AMD EPYC).", "Together these used 14 vCPU-minutes."]}}